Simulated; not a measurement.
{"formula": "TaPt5Cu2", "space_group": "I4/mmm", "property": "relaxed structure and formation energy", "method": {"name": "r²SCAN", "program": "our DFT code", "known_error": "On alloys and other crystals with few anions or none in our tests, it missed measured formation enthalpies by 0.05 eV per atom and volumes by 1.5% on average. Its competing phases and elements may have used any of our builds. Put on one zero, their energies agreed within 0.13 meV per atom in nine of ten, but about one magnetic run in fifty ended in another state."}, "notes": ["A learned potential took the relaxation's first steps, and DFT finished it. No distortion of lower symmetry was looked for, except any that an order of spins or orbitals brings, so the crystal may be unstable against one.", "The values with spin–orbit coupling rest on a further run, with no atom moved. All the others leave it out. In our tests on six compounds, our DFT code and VASP differed by 0.01 eV per atom on average in the coupling's effect on the formation energy.", "The hull is built from a list of measured and predicted phases of these elements, in the same method. Most of those were relaxed by a learned potential and then loosely by DFT, which in a few left the potential's cell as it was.", "In our tests the cohesive energies of 22 transition metals missed by 0.4 eV per atom on average, and a compound carries its elements' errors in proportion.", "The states at the Fermi level are averaged over about 0.1 eV.", "A label such as Pt1 counts that element's sites, in the structure's order.", "The formation energy is relative to bcc Ta, fcc Pt and fcc Cu.", "Our list of phases has no other structure of this formula, so none was compared."], "values": {"formation_energy_eV_per_atom": -0.481, "energy_above_hull_meV_per_atom": 7, "cohesive_energy_eV_per_atom": 6.0, "band_gap_eV": 0.0, "states_at_fermi_level_per_eV_per_atom": 0.35, "unenhanced_sommerfeld_coefficient_mJ_per_K2_per_mol_of_atoms": 0.83, "density_g_per_cm3": 18.33, "volume_Å3_per_atom": 14.53, "magnetic_order": "none", "formation_energy_with_spin_orbit_eV_per_atom": -0.466, "band_gap_with_spin_orbit_eV": 0.0, "states_at_fermi_level_with_spin_orbit_per_eV_per_atom": 0.36, "dimensions_of_bonding": 3, "is_polar": false, "nearest_neighbours_Å": {"Pt–Cu": 2.63, "Pt–Pt": 2.76, "Ta–Pt": 2.76}, "neighbours": {"Ta": "12 Pt (8 at 2.76 and 4 at 2.82 Å) [cuboctahedron]", "Pt1": "8 Pt at 2.76 Å and 4 Ta at 2.82 Å [cuboctahedron]", "Pt2": "4 Cu (2 at 2.63 and 2 at 2.67 Å), 2 Ta at 2.76 Å and 6 Pt (2 at 2.76 and 4 at 2.82 Å) [cuboctahedron]", "Cu": "8 Pt (4 at 2.63 and 4 at 2.67 Å) and 4 Cu at 2.82 Å [cuboctahedron]"}, "shortest_distances_of_other_pairs_Å": {"Ta–Cu": 3.69, "Ta–Ta": 3.99}, "lowest_mixture_of_other_formulas": [{"formula": "TaPt6Cu5", "space_group": "Cmmm", "share_of_atoms": 0.5, "formation_energy_eV_per_atom": -0.381, "structure_is_from": "Alexandria"}, {"formula": "TaPt6Cu", "space_group": "P4/mmm", "share_of_atoms": 0.333, "formation_energy_eV_per_atom": -0.507, "structure_is_by_analogy": true}, {"formula": "TaPt3", "space_group": "P2_1/m", "share_of_atoms": 0.167, "formation_energy_eV_per_atom": -0.769, "structure_is_from": "the Materials Project"}], "energy_above_that_mixture_meV_per_atom": 7}, "structure": {"cell": {"a": 3.988, "c": 14.619}, "sites": [["Ta", "2a", 0, 0, 0], ["Pt", "2b", 0, 0, 0.5], ["Pt", "8g", 0, 0.5, 0.1306], ["Cu", "4e", 0, 0, 0.2525]], "relaxed_in": "r²SCAN", "before_relaxation": {"source": "a guess, made by putting other elements into a known structure and scaling its cell", "space_group": "I4/mmm", "cell": {"a": 3.937, "c": 15.228}, "sites": [["Ta", "2a", 0, 0, 0], ["Pt", "2b", 0, 0, 0.5], ["Pt", "8g", 0, 0.5, 0.1266], ["Cu", "4e", 0, 0, 0.2522]]}}, "notes_on_the_results": {"notes": ["No lower state came from starting with parallel spins."]}, "run_times": {"relaxation_and_ground_state": ["The learned potential PET-MAD, first guess at the structure, which DFT may not use (8 atoms): 17 s on 4 vCPUs (Intel Xeon).", "Our DFT code, r²SCAN single point, 5 runs (8 atoms): from 9 s (400 k-points, light settings) to 15 s (400 k-points, spin-polarised, light settings) on 4 vCPUs (AMD EPYC), summing to 67 s.", "Our DFT code, r²SCAN relaxation (8 atoms, 400 k-points, 5 steps): 22 s on 4 vCPUs (AMD EPYC).", "Our DFT code, r²SCAN single point with band energies (8 atoms, 400 k-points, bands at 172 k-points): 22 s on 4 vCPUs (AMD EPYC).", "Our DFT code, r²SCAN single point with density of states (8 atoms, 144 k-points, 1,152-point k-mesh for the density of states): 15 s on 4 vCPUs (AMD EPYC).", "Our DFT code, r²SCAN+SOC single point with density of states (8 atoms, 144 k-points, 1,152-point k-mesh for the density of states): 15 s on 16 vCPUs (AMD EPYC).", "Together these used 14 vCPU-minutes."]}}